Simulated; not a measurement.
{"formula": "BaCaFe4O8", "space_group": "P-31m", "property": "surface energy and band edges", "of": {"face": "(0 0 0 1)", "termination": "half a plane of Ca, with 3 O at 1.52 Å beneath it as cut"}, "method": {"name": "r²SCAN+U (U = 2.5 eV on Fe) on a slab", "program": "dft", "known_error": "Magnets with a gap are untested, and on ten faces of other crystals ionisation energies were on average 0.8 eV too low in r²SCAN and 0.4 eV off in HSE06, and up to 1.7 and 1.1 too low. No slab in those tests had a U."}, "notes": ["The slab was started in the crystal's magnetic order, and no other was tried at the face.", "The band edges are the crystal's own, and leave out the face's states in the gap.", "The moments are sizes, for each element's outermost atoms, however deep those lie. Each is within a sphere whose radius is about 0.4 of its atom's shortest bond, so a change in that bond at the face changes the value by that alone.", "The cut leaves half of one plane on each side, and a face that ends in a whole plane can have very different values.", "The cut breaks 11.8 Ca–O (2.35 Å) bonds per nm², for the two new faces together.", "With a U, the d or f electrons at a face may have several states, and no other was sought.", "The slab is bare and stoichiometric. A learned potential (PET-OMat) chose its cut and starting positions, from which r²SCAN+U relaxed it, with its middle held. A reconstruction may have been missed.", "The remaining notes are on the crystal's structure and ground state.", "In our tests on oxides, the gap in r²SCAN with a U missed measured ones by 0.5 eV on average, and was about as often too wide as too narrow.", "r²SCAN+U can choose the wrong magnetic order, or give one to a crystal that really has none."], "caution": "Some of these results are doubtful; see the notes after them.", "structure": {"cell": {"a": 5.421, "c": 7.698}, "sites": [["Ba", "1a", 0, 0, 0], ["Ca", "1b", 0, 0, 0.5], ["Fe", "4h", "1/3", "2/3", 0.2402], ["O", "2c", "1/3", "2/3", 0], ["O", "6k", 0.3319, 0, 0.3029]], "relaxed_in": "r²SCAN+U (U = 2.5 eV on Fe)", "starting_structure": "a measured one from the Crystallography Open Database", "slab": {"atoms": 84, "thickness_A": 23.1, "surface_cell": {"a": 5.42, "b": 9.39, "gamma": 90.0}}}, "values": {"surface_energy_J_per_m2": 0.99, "ionisation_energy_eV": 4.17, "electron_affinity_eV": 0.52, "gap_at_face_eV": 3.18, "filled_surface_states_above_valence_top_eV": 0.15, "empty_surface_states_below_conduction_bottom_eV": 0.32, "tensile_surface_stress_averaged_over_directions_N_per_m": -1.0, "outer_atoms_move_out_from_slab_middle_A": {"Ca": -0.3}, "moment_within_spheres_of_topmost_atoms_μB": {"Fe": 3.61}, "their_moment_within_spheres_in_the_crystal_μB": {"Fe": 3.65}}, "ground_state": {"method": "r²SCAN+U", "program": "dft", "energy_above_hull_meV_per_atom": 0, "magnetic_order": "antiferromagnetic"}, "notes_on_the_results": {"notes": ["The lowest of the face's empty states lies only 0.84 eV under the vacuum level, and so may reach well outside the face.", "A calculation of the band edges in HSE06 failed.", "Another cut of this face gives 1.31 J/m²."]}, "run_times": {"this_property": ["The learned potential PET-OMat, first guess at the structure, which DFT may not use (14 atoms): 10 s on 4 vCPUs (AMD EPYC).", "The learned potential PET-OMat, screening and relaxations of candidate slabs, 4 runs: from 2.5 min (at most 96 atoms, 1 face) to 7.2 min (at most 200 atoms, 1 face) on 16 vCPUs, summing to 18 min.", "r²SCAN+U relaxation in a fixed cell, 8 runs (spin-polarised, cell with vacuum): from 55 s (56 atoms, 6 k-points, 6 steps) to 7.6 min (140 atoms, 6 k-points, 6 steps) on 16 vCPUs (AMD EPYC), summing to 21 min.", "r²SCAN+U single point, 16 runs (spin-polarised): from 15 s (28 atoms, 36 k-points) to 3.6 min (140 atoms, 6 k-points, cell with vacuum) on 16 vCPUs (AMD EPYC), summing to 22 min.", "r²SCAN+U single point with band energies, 4 runs (spin-polarised, cell with vacuum): from 3.4 min (84 atoms, 12 k-points, bands at 22 k-points) to 11 min (140 atoms, 6 k-points, bands at 17 k-points) on 16 vCPUs (AMD EPYC), summing to 22 min.", "r²SCAN+U single point with band energies, 2 runs (14 atoms, bands at 1 k-point, spin-polarised): 11 s (48 k-points) and 14 s (24 k-points) on 4 vCPUs (AMD EPYC).", "HSE06 single point (14 atoms, 24 k-points, spin-polarised): 17 s on 16 vCPUs (AMD EPYC).", "HSE06 single point, unfinished, 3 runs (56 atoms, 6 k-points, spin-polarised, cell with vacuum): 5.0 h each on 16 vCPUs (AMD EPYC), summing to 15 h.", "HSE06 single point, unfinished (84 atoms, 4 k-points, spin-polarised, cell with vacuum): 5.0 h on 32 vCPUs (AMD EPYC).", "Together these used 422 vCPU-hours.", "These runs were for 4 cuts of its faces together."]}}